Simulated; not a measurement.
{"formula": "MgHg2CdTe4", "space_group": "I-42m", "property": "band gap", "method": {"name": "HSE06, without phonons or spin–orbit coupling, but for the values that name the coupling", "program": "dft", "known_error": "In our tests on 150 semiconductors to which it gave 1 to 4 eV, HSE06 missed the measured gap by 0.3 eV on average, and was up to about 1 eV too narrow in ionic ones."}, "notes": ["The change that spin–orbit coupling makes to the gap is from HSE06 made self-consistent with it.", "In our tests on 16 gaps under 4 eV, HSE06 with the coupling was 0.2 eV narrower than measured on average, and it can be 1 eV narrower in an ionic crystal.", "The remaining notes are on the crystal's structure and ground state.", "The ground state's two gaps alone don't show whether spin–orbit coupling has inverted the bands."], "structure": {"cell": {"a": 6.514, "c": 12.956}, "sites": [["Mg", "2a", 0, 0, 0], ["Hg", "4d", 0, 0.5, 0.25], ["Cd", "2b", 0, 0, 0.5], ["Te", "8i", 0.2474, 0.2474, 0.123]], "relaxed_in": "r²SCAN+rVV10", "starting_structure": "a calculated one from the Alexandria database"}, "values": {"band_gap_eV": 1.11, "gap_type": "direct", "valence_top_at": "Γ", "conduction_bottom_at": "Γ", "least_direct_gap_eV": 1.11, "band_gap_with_spin_orbit_eV": 0.82, "least_direct_gap_with_spin_orbit_eV": 0.82}, "ground_state": {"method": "r²SCAN+rVV10", "program": "dft", "energy_above_hull_meV_per_atom": 11, "band_gap_eV": 0.72, "band_gap_with_spin_orbit_eV": 0.47, "magnetic_order": "none"}, "run_times": {"this_property": ["HSE06 single point, 2 runs (8 atoms): 23 s (32 k-points) and 37 s (75 k-points) on 16 vCPUs (AMD EPYC).", "HSE06+SOC single point (8 atoms, 75 k-points): 8.3 min on 16 vCPUs (AMD EPYC).", "Together these used 2.5 vCPU-hours."]}}